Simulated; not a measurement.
{"formula": "Sr4BiO7", "space_group": "P2_1", "property": "lattice thermal conductivity", "of": {"temperature_K": 300}, "method": {"name": "the phonons' Boltzmann equation with three-phonon, four-phonon and isotope scattering but none by spins, and wave-like tunnelling between branches, on forces from r²SCAN", "program": "The DFT code, phono3py 4.13 and FourPhonon 1.3, with our own scripts for the force constants", "known_error": "In our test of r²SCAN near 300 K on 7 crystals with such strongly damped phonons, it was typically a factor of 1.4 from the measured value, and mostly too low. None of those was a metal or a magnet, or held hydrogen."}, "notes": ["The crystal is taken as perfectly ordered, and any mixing of its elements on one kind of site, as in a solid solution, would usually lower the conductivity, and greatly if their masses differ widely.", "The conductivity is a mean over directions, for the perfect lattice as it is at 0 K, whether or not that survives to this temperature.", "The force constants were fitted to the forces in 142 randomly displaced supercells, with Born charges found by perturbation theory with PBEsol, on the crystal as relaxed in that.", "The forces are those of the ferromagnetic state that was calculated, at 0 K. Heat that the spins carry is left out, and so is their scattering of phonons. That scattering would lower the lattice's part, above all where the spins are disordered. In our test at 300 K, MnF₂, MnO and MnTe, and NiO and Fe₂O₃ with a U, came out at 0.7 to 1.4 times their measured conductivities, but Cr₂O₃ at 3.4 times.", "The strongest bonds set the cubic forces' share, which says little of a loosely held atom.", "The carriers' medians are weighted by the heat that each mode carries, and that of the free path needn't be the product of the other two. These medians follow whichever modes still carry the heat, so more scattering can raise them.", "Branches are counted from the lowest at each wavevector.", "The phonons' mesh has 245 wavevectors, and a listed mode's share of the heat is that of all its equivalent wavevectors together. The modes nearest Γ also stand for the longer waves that the mesh misses, so their shares, and those of the lowest frequencies, depend on the mesh.", "Tunnelling between branches is in the conductivity, and is left out of the shares of the heat and of the medians.", "An element's sites are numbered in the order in which the structure lists them.", "The heat capacity and the diffusivity too are the vibrations' alone.", "Wavevectors q are in the reciprocal axes of the conventional cell.", "The vibrations are calculated without spin–orbit coupling, which can shift them with such heavy atoms.", "The remaining notes are on the crystal's structure and ground state.", "Where the moments lie on non-metals, the gap in r²SCAN can be far narrower than a hybrid functional's.", "r²SCAN can choose the wrong magnetic order, or give one to a crystal that really has none."], "caution": "Some of these results are doubtful; see the notes after them.", "structure": {"cell": {"a": 7.071, "b": 6.047, "c": 9.21, "beta": 99.97}, "sites": [["Sr", "2a", -0.0003, 0, 0.3805], ["Sr", "2a", 0.1154, 0.5428, 0.0794], ["Sr", "2a", 0.4023, 0.4968, 0.4404], ["Sr", "2a", 0.4898, 0.4914, 0.871], ["Bi", "2a", 0.2436, 0.003, 0.7525], ["O", "2a", 0.048, 0.4389, 0.3351], ["O", "2a", 0.166, 0.2999, 0.8628], ["O", "2a", 0.2151, 0.8383, 0.9449], ["O", "2a", 0.2645, 0.1896, 0.5664], ["O", "2a", 0.3187, 0.8845, 0.3212], ["O", "2a", 0.3231, 0.7135, 0.6492], ["O", "2a", 0.4617, 0.5513, 0.16]], "relaxed_in": "r²SCAN", "starting_structure": "a calculated one from the Alexandria database"}, "values": {"conductivity_W_per_m_K": 1.5, "conductivity_by_axis_W_per_m_K": {"a": 1.5, "b": 1.4, "c": 1.6}, "isotopically_pure_conductivity_W_per_m_K": 1.5, "conductivity_in_100_nm_grains_W_per_m_K": 1.2, "conductivity_by_axis_within_one_100_nm_grain_W_per_m_K": {"a": 1.3, "b": 1.1, "c": 1.3}, "frequency_below_which_heat_is_carried_in_100_nm_grains_cm-1": {"50%": 45, "90%": 133}, "percent_of_heat_by_the_lowest_three_branches_in_100_nm_grains": 76, "lattice_thermal_diffusivity_mm2_per_s": 0.67, "isochoric_heat_capacity_MJ_per_m3_K": 2.21, "heat_carriers": {"median_free_path_nm": 24, "median_speed_km_per_s": 2.6, "median_lifetime_ps": 7.5, "percent_of_heat_capacity_that_carries_half_the_heat": 0.33}, "frequency_below_which_heat_is_carried_cm-1": {"50%": 36, "90%": 112}, "percent_of_heat_by_frequency_cm-1": {"0 to 40": 53, "40 to 60": 26, "60 to 80": 7, "80 to 100": 2, "100 to 120": 3, "120 to 140": 2, "140 to 160": 1, "160 to 180": 1, "180 to 200": 0, "over 200": 5}, "percent_of_heat_by_branch": {"1": 21, "2": 36, "3": 25, "4": 3, "5": 1, "6": 1, "7 to 72": 13}, "modes_that_carry_the_most_heat": [{"branch": 3, "at": "q = (0, 0, 1/5)", "equivalent_wavevectors": 2, "frequency_cm-1": 36, "speed_km_per_s": 4.8, "lifetime_ps": 12, "percent_of_heat": 4.0}, {"branch": 3, "at": "q = (0, 1/7, 0)", "equivalent_wavevectors": 2, "frequency_cm-1": 35, "speed_km_per_s": 4.2, "lifetime_ps": 13, "percent_of_heat": 4.0}, {"branch": 2, "at": "q = (1/7, 0, 0)", "equivalent_wavevectors": 2, "frequency_cm-1": 22, "speed_km_per_s": 3.2, "lifetime_ps": 28, "percent_of_heat": 3.9}, {"branch": 2, "at": "q = (0, 1/7, 0)", "equivalent_wavevectors": 2, "frequency_cm-1": 23, "speed_km_per_s": 2.8, "lifetime_ps": 28, "percent_of_heat": 3.8}, {"branch": 3, "at": "q = (1/7, 0, 0)", "equivalent_wavevectors": 2, "frequency_cm-1": 35, "speed_km_per_s": 5.1, "lifetime_ps": 11, "percent_of_heat": 3.7}, {"branch": 2, "at": "q = (1/7, 1/7, 0)", "equivalent_wavevectors": 4, "frequency_cm-1": 30, "speed_km_per_s": 3.0, "lifetime_ps": 15, "percent_of_heat": 3.6}, {"branch": 2, "at": "q = (1/7, 1/7, −1/5)", "equivalent_wavevectors": 4, "frequency_cm-1": 34, "speed_km_per_s": 2.9, "lifetime_ps": 15, "percent_of_heat": 3.1}, {"branch": 3, "at": "q = (1/7, 0, −1/5)", "equivalent_wavevectors": 2, "frequency_cm-1": 52, "speed_km_per_s": 5.4, "lifetime_ps": 7.5, "percent_of_heat": 3.1}], "heat_capacity_weighted_anharmonic_linewidth_percent_of_frequency": 5.2, "cubic_forces_at_classical_thermal_displacements_percent_of_harmonic": 17, "four_phonon_percent_of_heat_carrying_phonons_scattering": 9, "tunnelling_percent_of_conductivity": 30}, "ground_state": {"method": "r²SCAN", "program": "dft", "energy_above_hull_meV_per_atom": 52, "magnetic_order": "ferromagnetic", "kind_of_order_is_decided_in_this_method": false}, "notes_on_the_results": {"notes": ["The conductivity would be 7% higher without four-phonon scattering, and unchanged in the relaxation-time approximation.", "Our own correction for the longest sound waves, which phono3py's mesh samples poorly, gives 15% of the conductivity.", "The grains' walls are taken to scatter every phonon. The conductivity in grains includes 0.45 W/(m K) of tunnelling, which was calculated again with the walls' scattering added to the modes' widths. The values by axis within one grain include tunnelling.", "Tunnelling isn't calculated again for the mean values without four-phonon scattering and with one isotope of each element, but is held at 0.45 W/(m K).", "By the fitted force constants, the lowest optical mode at Γ is 68 cm⁻¹, with 71% of its kinetic energy on Sr (39% on Sr2 and 13% on Sr4) and 21% on O (17% on O5); and the lowest mode of the waves that double the cell, at q = (0, 0, 1/2), is 44 cm⁻¹, moving the atoms mostly along b, with 55% of its kinetic energy on Sr (26% on Sr3 and 24% on Sr1), 27% on Bi and 18% on O. A mode can be low because its atoms are heavy, so these shares needn't show which atom is held most loosely.", "At 300 K its phonons are strongly damped. Heat then also shifts their frequencies, which is left out, and can change the value by a third or more.", "A separate calculation of its harmonic spectrum, by frozen waves, found no imaginary mode at its own wavevectors.", "The remaining notes are on the crystal's structure and ground state.", "The magnetic order is undecided, since the lowest states are too close to rank with confidence."]}, "run_times": {"this_property": ["Drawing of randomly displaced supercells: 5 s on 4 vCPUs (AMD EPYC).", "r²SCAN single point, 146 runs (spin-polarised): from 28 s (72 atoms, 6 k-points) to 3.4 min (120 atoms, 12 k-points) on 16 vCPUs (AMD EPYC), summing to 3.0 h.", "PBEsol single point, 2 runs (24 atoms, spin-polarised): 45 s (24 k-points) and 77 s (96 k-points) on 4 vCPUs.", "PBEsol relaxation (24 atoms, 48 k-points, spin-polarised, 9 steps): 1.8 min on 4 vCPUs (AMD EPYC).", "PBEsol single point with band energies (24 atoms, 96 k-points, bands at 120 k-points, spin-polarised): 1.9 min on 4 vCPUs (AMD EPYC 9R45).", "PBEsol single point with band energies (24 atoms, 96 k-points, bands at 27 k-points, spin-polarised): 30 s on 16 vCPUs (AMD EPYC).", "PBEsol DFPT permittivity and Born charges with their ground state (24 atoms, 96 k-points, 128-point k-mesh for the field's response in a reduced basis, spin-polarised): 8.2 min on 16 vCPUs (AMD EPYC).", "phono3py and FourPhonon, phonon Boltzmann transport with three-phonon scattering and randomly sampled four-phonon processes, after a fit of force constants to given forces (24 atoms, 245 three-phonon q-points): 16 min on 16 vCPUs (AMD EPYC).", "Together these used 55 vCPU-hours."]}}